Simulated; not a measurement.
{"property": "core-level binding energies and their shifts (XPS)", "surface": "bare Cu(111)", "species": "SiH3(OH) (silanol), after a reaction on the surface. It is split into H3OSi (bonded to the surface's Cu) and H (bonded to the surface's Cu). Within the adsorbate 1 Si–H bond opened.", "structure_from": "r²SCAN+rVV10 in our DFT code relaxed it, after a search with a learned potential. That search was for the whole adsorbate and met this product on the way, so other products may lie lower, and the barrier to it wasn't calculated. In that functional it lies at -1.20 eV from the clean slab and the free adsorbate.", "series": ["Core levels of the products of the adsorption of SiH3(OH) on the metals, nitrides and oxides that meet in selective deposition, changing the surface"], "slab": "The slab was cut from the bulk crystal, with 4 atomic layers. The lowest 2 are held at the bulk's places. Here its cell has 64 Cu, O, Si and 4 H in all, on 0.88 nm², which makes 1.14 of the added species per nm².", "definition": "A binding energy is the energy that takes one electron out of that atom's core shell, with the other electrons relaxed and the nuclei held, as in the main line of an X-ray photoelectron spectrum (XPS). It counts from the Fermi level. For a shift from a gas, the clean face's work function is added. A shift is this line less the other, so that a positive one is a higher binding energy. Its initial-state part is the change in the depth of the shell's Kohn–Sham level without a hole, and its final-state part is the rest, which is negative where the hole is better screened. Satellites, multiplets and vibrations are left out.", "method": "Plane-wave PAW DFT in VASP 6.6.1, in r²SCAN, RPBE and PBEsol, all on that one structure, with a cutoff of 450 eV, real-space projectors, Gaussian smearing of 0.15 eV, a shifted 4×4 mesh, and the Coulomb kernel cut off across the vacuum. The PAW files are Cu, O, Si_GW and H. Each energy is the difference of two self-consistent total energies, with and without the hole (ΔSCF). The hole is spherical and has no spin, and the rest of the core is frozen. The runs have no spin. The electron goes to the Fermi level. Our own classical correction, for a charge and its mirror image with the calculated dipole, takes out the repulsion of the hole's periodic images. Charges are Bader's, from critic2, and count the hole's own. They're only a rough guide to a shift, since a hole makes its atom's basin swell, and the border between two atoms of one element moves easily. So a species' gain of Bader electrons overstates what the hole draws from the slab, most of all where its atom is bonded to the surface. A bond here is a distance within about 0.4 Å of the sum of two covalent radii. For H that is 0.3 Å, so a line's fragment may be named without an H that bridges to the surface.", "scale": "The calculation gives only differences, so each functional is made to match one measured line of each element, which no shift depends on: Si 2p3/2 at 107.1 eV in SiH4 gas (our estimate from the 107.3 eV that Ozaki et al., 2016 give for Si 2p, which we take for the doublet's centre); O 1s at 539.9 eV in H2O gas (as given by Ozaki et al., 2016); Cu 2p3/2 at 932.7 eV from the Fermi level in copper (as given by the X-Ray Data Booklet).", "known_errors": "Our lab check was on faces of metals, clean and with atoms or small molecules. r²SCAN missed 19 measured shifts of the substrate's own top atoms by 0.07 eV on average, or 20% of their mean size (RPBE by 0.06 eV and PBEsol by 0.06 eV), and by 0.1 at most, and had the right sign in 15 of the 15 of 0.2 eV or more. It missed 34 binding energies by 0.20 eV on average, or 0.05% (RPBE by 0.26 eV and PBEsol by 0.27 eV), and by 0.7 at most. In a change of those from one species or surface to another it missed by 0.29 eV, or 23% of the changes' mean size. That met our own marks. It had no case like this one, with such a species on this sort of substrate, so these values' errors may be larger. On the molecules by which we chose the PAW files, r²SCAN's shifts differed on average from those of all-electron PySCF, whose whole core relaxes, by 0.18 eV for Si (7%; 6 molecules; 0.11 eV in the final-state part alone), 0.03 eV for O (2%; 8 molecules; 0.05 eV in the final-state part alone) and 0.09 eV for Cu (16%; 3 molecules; 0.10 eV in the final-state part alone). In tests on Al, Cu or Ru, a line moved by 0.02 eV on average and 0.07 at most with the holes twice as far apart, at the same coverage (6 holes, in PBEsol); by 0.01 eV on average and 0.02 at most with a finer k-mesh (6 holes, in PBEsol); by 0.04 eV on average and 0.14 at most with a cutoff of 600 eV and exact projectors (6 holes, in r²SCAN). At the top of a tall species the holes' distance moved one by 0.11 eV. No thicker slab of a metal was tested. No shift of a surface species from a free molecule was checked against measurements, and such a one also has the error of the face's vacuum level. The lines are for this coverage, and include the field of the species in the other cells. In three PBEsol tests outside metals, a quarter of the coverage moved a line by 0.14 to 0.37 eV, or 14 to 27% of the species' change to the vacuum level. A line also depends on its structure: bonds 0.02 Å shorter moved one molecule's Hf 4f by 0.22 eV.", "substrate": {"about": "Its own lines are of a hole in a supercell of 64 atoms of the bulk crystal, at the slab's calculated lattice. The scales' crystals have lattices of their own, so even a pure metal's line can differ a little from the one that sets its scale.", "binding_energy_eV": {"Cu 2p3/2": {"r²SCAN": 932.8, "RPBE": 932.81, "PBEsol": 932.81}}, "clean_face's_work_function_eV": {"r²SCAN": 4.85, "RPBE": 4.61, "PBEsol": 4.92}, "work_function_with_the_species_in_r²SCAN_eV": 5.05}, "lines": [{"line": "Si 2p3/2", "atom": "Si1", "which_is": "Si in H3OSi, bonded to 2 H and O, and to 3 Cu of the surface", "atoms_like_it_with_itself": 1, "bond_lengths_ang": {"H": [1.48, 1.61], "O": [1.65], "surface Cu": [2.38, 2.42, 2.47]}, "height_over_the_clean_face's_outermost_heavy_atom_ang": 2.0, "binding_energy_eV": {"r²SCAN": 100.12, "RPBE": 100.15, "PBEsol": 100.15}, "shifts": [{"from": "free SiH3(OH)'s Si bonded to 3 H and O", "eV": {"r²SCAN": -2.67, "RPBE": -2.82, "PBEsol": -2.53}, "initial-state_part_in_r²SCAN_eV": 0.94, "final-state_part_in_r²SCAN_eV": -3.61}], "in_r²SCAN": {"bader_charge_without_and_with_the_hole_e": [2.01, 1.28], "species'_gain_of_bader_electrons_with_the_hole": 0.98, "correction_for_the_hole's_images_already_included_eV": -0.01}}, {"line": "O 1s", "atom": "O2", "which_is": "O in H3OSi, bonded to H and Si", "atoms_like_it_with_itself": 1, "bond_lengths_ang": {"H": [0.96], "Si": [1.65]}, "height_over_the_clean_face's_outermost_heavy_atom_ang": 3.0, "binding_energy_eV": {"r²SCAN": 531.42, "RPBE": 531.41, "PBEsol": 531.41}, "shifts": [{"from": "free SiH3(OH)'s O bonded to H and Si", "eV": {"r²SCAN": -2.74, "RPBE": -2.91, "PBEsol": -2.7}, "initial-state_part_in_r²SCAN_eV": 0.37, "final-state_part_in_r²SCAN_eV": -3.11}], "in_r²SCAN": {"bader_charge_without_and_with_the_hole_e": [-1.45, -0.92], "species'_gain_of_bader_electrons_with_the_hole": 0.65, "correction_for_the_hole's_images_already_included_eV": -0.06}}, {"line": "Cu 2p3/2", "atom": "Cu3", "which_is": "surface Cu bonded to H and 9 Cu, and to Si of the species", "atoms_like_it_with_itself": 1, "bond_lengths_ang": {"H": [1.7], "Cu": "2.50 to 2.59", "species Si": [2.38]}, "height_over_the_clean_face's_outermost_heavy_atom_ang": 0.1, "binding_energy_eV": {"r²SCAN": 932.99, "RPBE": 933.0, "PBEsol": 933.02}, "shifts": [{"from": "the substrate's own line", "eV": {"r²SCAN": 0.19, "RPBE": 0.19, "PBEsol": 0.21}, "initial-state_part_in_r²SCAN_eV": 0.29, "final-state_part_in_r²SCAN_eV": -0.1}], "in_r²SCAN": {"bader_charge_without_and_with_the_hole_e": [0.06, 0.57], "correction_for_the_hole's_images_already_included_eV": 0.0}}, {"line": "Cu 2p3/2", "atom": "Cu4", "which_is": "surface Cu bonded to H and 9 Cu", "atoms_like_it_with_itself": 3, "bond_lengths_ang": {"H": [1.73], "Cu": "2.50 to 2.56"}, "height_over_the_clean_face's_outermost_heavy_atom_ang": 0.0, "binding_energy_eV": {"r²SCAN": 932.68, "RPBE": 932.69, "PBEsol": 932.7}, "shifts": [{"from": "the substrate's own line", "eV": {"r²SCAN": -0.12, "RPBE": -0.12, "PBEsol": -0.11}, "initial-state_part_in_r²SCAN_eV": -0.19, "final-state_part_in_r²SCAN_eV": 0.07}], "in_r²SCAN": {"bader_charge_without_and_with_the_hole_e": [0.08, 0.57], "range_of_the_like_atoms'_initial-state_shifts_from_this_one_eV": [0.0, 0.06], "correction_for_the_hole's_images_already_included_eV": 0.0}}, {"line": "Cu 2p3/2", "atom": "Cu5", "which_is": "surface Cu bonded to 9 Cu, and to Si of the species", "atoms_like_it_with_itself": 2, "bond_lengths_ang": {"Cu": "2.48 to 2.57", "species Si": [2.47]}, "height_over_the_clean_face's_outermost_heavy_atom_ang": 0.0, "binding_energy_eV": {"r²SCAN": 932.86, "RPBE": 932.86, "PBEsol": 932.86}, "shifts": [{"from": "the substrate's own line", "eV": {"r²SCAN": 0.06, "RPBE": 0.05, "PBEsol": 0.05}, "initial-state_part_in_r²SCAN_eV": 0.05, "final-state_part_in_r²SCAN_eV": 0.01}], "in_r²SCAN": {"bader_charge_without_and_with_the_hole_e": [-0.05, 0.45], "range_of_the_like_atoms'_initial-state_shifts_from_this_one_eV": [0.0, 0.06], "correction_for_the_hole's_images_already_included_eV": 0.0}}], "agreement_of_the_functionals": {"shifts_whose_sign_they_agree_on": 4, "shifts_whose_sign_they_disagree_on": 0, "other_shifts_within_0.1_eV_of_zero_in_one_or_more": 1, "their_mean_span": "0.11 eV, or 9% of the shifts' mean size"}, "clean_face's_top_atoms'_binding_energies_in_r²SCAN_eV": ["Cu bonded to 9 Cu, 0.0 Å deep: 932.48", "Cu bonded to 12 Cu, 2.0 Å deep: 932.77"], "structure": {"about": "In Å, with z along the outward normal. The atoms with lines are numbered, and the rest of the species and the slab's nearest atoms follow.", "cell_ang": [[10.07, 0.0, 0.0], [-5.035, 8.721, 0.0], [0.0, 0.0, 20.0]], "atoms": ["Si1 0.00 0.00 0.00", "O2 0.99 0.85 1.00", "Cu3 -1.25 0.80 -1.86", "Cu4 6.28 0.74 -1.94", "Cu5 1.28 0.72 -1.99", "H 1.52 1.55 0.60", "H -0.47 -1.11 0.87", "H -1.36 0.85 -0.17", "H 6.29 -0.72 -1.00", "Cu 0.05 -1.43 -1.95", "Cu 3.77 0.76 -1.98", "Cu 0.01 1.46 -4.00", "Cu 2.53 1.46 -4.01", "Cu 5.07 1.46 -4.01", "Cu -2.52 2.96 -1.99", "Cu 2.55 -1.44 -1.98", "Cu 5.05 -1.44 -1.93", "Cu 1.29 -0.72 -4.05", "Cu 0.03 2.96 -2.00", "Cu 7.59 1.45 -3.97", "Cu 5.04 2.93 -1.99", "Cu 7.55 -1.45 -1.96", "Cu 2.53 2.93 -1.99", "Cu 6.32 -0.71 -4.04", "Cu -1.24 -0.70 -3.97", "Cu 3.81 -0.71 -4.00", "Cu -1.23 3.65 -4.02", "Cu 1.29 3.65 -4.02", "Cu -3.75 3.65 -4.02"]}, "run_times": ["the ground state of a slab in VASP, in PBEsol and then RPBE and then r²SCAN (70 atoms): 1,475 s on 16 vCPUs (AMD EPYC).", "a core hole of a slab in VASP, in PBEsol and then RPBE and then r²SCAN, 5 runs (70 atoms): 1,460 to 3,049 s each on 16 vCPUs (AMD EPYC, Intel Xeon)."]}